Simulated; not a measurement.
{"formula": "Bi4Ti3O12", "space_group": "Pc", "property": "spontaneous polarisation and its reversal", "method": {"name": "r²SCAN, by the Berry phase along a path from a relaxed non-polar structure, at 0 K", "program": "The DFT code, with our own scripts for that structure, the path, the branch and the barrier", "known_error": "In our tests on 22 ferroelectric phases, the polarisation at 0 K was typically 28% from the one measured at finite temperature and usually too high, by half or more in all five with barriers under 5 meV per atom. At worst it was 6.6 times the measured one in SrBi₂Ta₂O₉ and 3.5 times in Sn₂P₂S₆, or 1.9 and 2.3 times other published values, which we took up only after seeing those misses. No measurement tests the barrier or the field."}, "notes": ["The polarisation is the change from the reference, a non-polar structure halfway to the reversed crystal, on the one branch that the Berry phase follows over 7 points of a path from there to the crystal, which are interpolated and not relaxed. It is the charge that this route carries, and one that moves other atoms, or turns whole molecules, can give another size or the opposite sign.", "The components add as vectors along the cell's oblique axes, and so aren't projections.", "The reference was relaxed with its symmetry held, and is given with its own axes, origin and order of sites.", "The ideal field comes from the path's steepest slope of the energy against the polarisation, with the whole crystal turning over at once. Real crystals switch at far lower fields, by moving the walls between domains, if they don't break down first.", "Where a cation has a lone pair, as Pb, Bi and Sn can, r²SCAN can greatly overstate the polar distortion, as it did in PbTiO₃ and Sn₂P₂S₆.", "The values leave out spin–orbit coupling.", "The remaining notes are on the crystal's structure and ground state.", "With spin–orbit coupling a gap in r²SCAN is usually too narrow, so it needn't be nearer the real one than the gap without."], "caution": "Some of these results are doubtful; see the notes after them.", "values": {"spontaneous_polarisation_μC_per_cm2": 62.4, "switching_barrier_upper_bound_meV_per_atom": 15.8, "polar_well_depth_upper_bound_meV_per_atom": 6.2, "ideal_switching_field_upper_bound_MV_per_cm": 12.2, "its_components_along_the_axes_μC_per_cm2": {"a": -5.9, "c": -63.1}, "quanta_between_branches_μC_per_cm2": {"a": 54.9, "c": 17.9}, "shifts_along_the_polarisation_Å": {"Bi1": 0.41, "Bi2": 0.53, "Bi3": 0.63, "Bi4": 0.09, "Ti1": 0.06, "Ti2": 0.12, "Ti3": 0.12, "O1": 0.32, "O2": 0.33, "O3": -0.01, "O4": -0.56, "O5": 0.16, "O6": -0.32, "O7": -0.09, "O8": -0.1, "O9": 0.01, "O10": 0.05, "O11": 0.11, "O12": 0.1}, "reference_band_gap_eV": 2.45, "reference_energy_above_the_crystal_meV_per_atom": 6.2, "reference_structure": {"space_group": "P2_1/c", "cell": {"a": 16.756, "b": 5.365, "c": 5.418, "beta": 97.91}, "sites": [["Bi", "4e", 0.1325, 0.0004, 0.6136], ["Bi", "4e", 0.4229, 0.5215, 0.225], ["Ti", "2a", 0, 0, 0], ["Ti", "4e", 0.2575, 0.0008, 0.1223], ["O", "4e", 0.0186, 0.7168, 0.7913], ["O", "4e", 0.1172, 0.0756, 0.0273], ["O", "4e", 0.2216, 0.7179, 0.8732], ["O", "4e", 0.2482, 0.1982, 0.8037], ["O", "4e", 0.3619, 0.5568, 0.6686], ["O", "4e", 0.4996, 0.2494, 0.5008]]}}, "measured": ["The measured spontaneous polarisation is 50 μC/cm², on a single crystal (quoted by Chen et al., Materials, 2018).", "Measured: spontaneous polarisation 50 μC/cm² (ferroelectric monoclinic B1a1)."], "structure": {"cell": {"a": 16.788, "b": 5.411, "c": 5.464, "beta": 99.34}, "sites": [["Bi", "2a", 0, 0.227, 0], ["Bi", "2a", 0.154, 0.2712, 0.5817], ["Bi", "2a", 0.446, 0.2465, 0.7438], ["Bi", "2a", 0.7114, 0.25, 0.8806], ["Ti", "2a", 0.3226, 0.2508, 0.2317], ["Ti", "2a", 0.5814, 0.2524, 0.3575], ["Ti", "2a", 0.8346, 0.2521, 0.4901], ["O", "2a", 0.0782, 0.4896, 0.8176], ["O", "2a", 0.0784, 0.01, 0.3177], ["O", "2a", 0.2183, 0.3041, 0.1861], ["O", "2a", 0.3347, 0.0352, 0.5379], ["O", "2a", 0.3585, 0.4839, 1.0007], ["O", "2a", 0.4656, 0.1856, 0.3481], ["O", "2a", 0.5661, 0.4634, 0.6677], ["O", "2a", 0.6004, 0.0265, 0.1247], ["O", "2a", 0.6984, 0.3228, 0.4673], ["O", "2a", 0.8, 0.0281, 0.2179], ["O", "2a", 0.8276, 0.4516, 0.8028], ["O", "2a", 0.9397, 0.1909, 0.5528]], "relaxed_in": "r²SCAN", "starting_structure": "a calculated one from the Materials Project"}, "ground_state": {"method": "r²SCAN", "program": "dft", "energy_above_hull_meV_per_atom": 0, "magnetic_order": "none"}, "notes_on_the_results": {"notes": ["The shifts of the crystal's sites run from the reference to the crystal, and are measured from the mean of the O atoms. The largest shift in any direction is 0.73 Å, of O.", "The path has a hump, 44% of the way from the crystal to the reference. It may be far smaller or absent on a better path, and another route could be easier. Without the hump, the barrier would be the reference's own height.", "The path has a gap at every point that was calculated.", "Another reference, in space group P2/c, lies 24.5 meV per atom above the crystal. Its unrelaxed path's barrier is 34.0 meV per atom. It gives the same polarisation.", "The remaining notes are on the crystal's structure and ground state.", "The ground state's band edges weren't searched for again with spin–orbit coupling, so its gap with that may be too wide.", "Without spin–orbit coupling, a wide gap in r²SCAN of an oxide of Bi is typically within about 10% of the measured edge of absorption."]}, "run_times": {"this_property": ["The learned potential PET-OMat, screening of polarisation-switching paths (38 atoms, 2 paths): 19 s on 4 vCPUs (AMD EPYC).", "r²SCAN relaxation, 3 runs (38 atoms): from 39 s (84 k-points, 2 steps) to 5.2 min (24 k-points, 27 steps) on 16 vCPUs (AMD EPYC), summing to 7.4 min.", "r²SCAN single point (38 atoms, 84 k-points): 12 s on 16 vCPUs (AMD EPYC).", "r²SCAN single point with band energies, 5 runs (38 atoms, 24 k-points): from 9 s (bands at 15 k-points) to 23 s (bands at 50 k-points) on 16 vCPUs (AMD EPYC), summing to 73 s.", "r²SCAN single point with Berry-phase polarisation, 13 runs (38 atoms, 50 k-points): 47 s to 2.2 min each on 16 vCPUs, summing to 17 min.", "Together these used 7.0 vCPU-hours."]}}